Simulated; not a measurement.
{"formula": "PtZn6Ga12", "space_group": "R-3", "property": "plasma frequency and Fermi velocity", "method": {"name": "r²SCAN", "program": "The DFT code and BoltzTraP2 26.3.1", "known_error": "In our tests on 28 metals, its plasma frequencies missed the measured ones by 13% in the median and were mostly too high, most of all in the magnets Fe and FeSn, at 1.7 and 2.6 times the measured."}, "notes": ["BoltzTraP2 interpolated the bands from 7346 irreducible k-points. The sums over the Fermi surface are at 300 K, without spin–orbit coupling. The plasma frequency is Drude's, unscreened. All electrons are taken to have one mean free path λ, which isn't calculated. Correlations that make electrons heavier are left out."], "values": {"plasma_frequency_eV": 5.28, "rms_fermi_velocity_1e5_m_per_s": 7.73, "resistivity_times_mean_free_path_1e-16_ohm_m2": 14.5, "lowest_plasma_frequency_eV": 4.97, "highest_plasma_frequency_eV": 5.86, "resistivity_times_mean_free_path_along_best_axis_1e-16_ohm_m2": 12.3, "resistivity_times_mean_free_path_along_worst_axis_1e-16_ohm_m2": 16.0}, "structure": {"cell": {"a": 10.613, "c": 10.169}, "sites": [["Pt", "3a", 0, 0, 0], ["Zn", "18f", 0.0342, 0.1586, 0.6872], ["Ga", "18f", 0.0571, 0.2675, 0.4332], ["Ga", "18f", 0.0638, 0.2539, 0.9277]], "relaxed_in": "r²SCAN", "starting_structure": "a calculated one from the Alexandria database"}, "ground_state": {"method": "r²SCAN", "program": "dft", "energy_above_hull_meV_per_atom": 85, "magnetic_order": "none"}, "notes_on_the_results": {"notes": ["The plasma frequency is 4.97 eV in the ab plane and 5.86 along c, with a root mean square of 5.28. On their own k-mesh, these sums have 0.31 states per eV and atom at the Fermi level.", "The resistivity times λ is 16.0 × 10⁻¹⁶ Ω m² in the ab plane and 12.3 along c, with a harmonic mean of 14.5."]}, "run_times": {"this_property": ["r²SCAN single point with band energies, 16 runs (19 atoms, 160 k-points): from 11 s (bands at 46 k-points) to 4.0 min (bands at 1,469 k-points) on 16 vCPUs, summing to 32 min.", "BoltzTraP2, band interpolation and Boltzmann transport, 5 runs (19 atoms, 6 bands): from 4 s (46 irreducible k-points) to 31 s (2,446 irreducible k-points) on 4 vCPUs (AMD EPYC), summing to 60 s.", "BoltzTraP2, band interpolation and Boltzmann transport (19 atoms, 6 bands, 7,346 irreducible k-points): 2.6 min on 32 vCPUs (AMD EPYC).", "Together these used 10 vCPU-hours."]}}